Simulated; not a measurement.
{"formula": "TiCoRhSi", "space_group": "F-43m", "property": "orbital make-up of the electronic states", "method": {"name": "r²SCAN, with Löwdin's projections of the states", "program": "our DFT code", "known_error": "In our tests on 61 crystals, our DFT code and VASP agreed within 0.05 eV on a centre and 1 point on a share nine times in ten, but another choice of orbitals often changes a share by 10 to 60% of itself, and typically moves a centre by 0.1 eV, or by 0.3 for an early metal's d and 0.7 for a metal's p."}, "notes": ["Our DFT code projects the states on free atoms' orbitals, made orthogonal by Löwdin's method, and our own script averages over energy, so counts and shares are approximate.", "A shell's centre is the mean energy of the middle 80% of its filled states, over all its element's atoms, and its marks are the means around their 10% and 90% points. Its count includes its share of the bonds, so a formally empty shell has one too.", "Energies are from the Fermi level, and states are counted down to −12 eV, or −17 for Ti 3d and Si 3p. A shell may have gaps between its marks, so its centre is a mean and needn't be a level. Weight in a distant band can pull a mark far out, and the centre too.", "Densities of states are of both spins, and are converged to about 5%, except beside narrow peaks and in dips. Those at the Fermi level are averaged over about 0.1 eV, so beside a steep edge they take in its tail.", "The rest of the states lies in shells that aren't named, such as most elements' outer s, or in no orbital, as between the atoms. Most metals' empty p shells aren't projected on, so their neighbours' counts and shares take in part of that weight.", "The remaining notes are on the crystal's structure and ground state.", "r²SCAN puts the magnetic metals Cr, Fe and Co too low in energy beside many of their compounds, so one that has been made can seem unstable, most of all where that element is among its competing phases.", "r²SCAN can give a metal moments that are too large, or that the real one lacks, and can choose the wrong order."], "values": {"filled_shells": {"Ti 3d": {"electrons_per_atom": 2.9, "centre_eV": -3.04, "lower_mark_eV": -6.2, "upper_mark_eV": -0.7}, "Co 3d": {"electrons_per_atom": 7.8, "centre_eV": -2.79, "lower_mark_eV": -4.8, "upper_mark_eV": -1.4}, "Rh 4d": {"electrons_per_atom": 8.3, "centre_eV": -4.04, "lower_mark_eV": -6.0, "upper_mark_eV": -2.1}, "Si 3p": {"electrons_per_atom": 3.2, "centre_eV": -4.75, "lower_mark_eV": -6.9, "upper_mark_eV": -1.5}}, "states_at_the_fermi_level_per_eV_per_atom": 0.11, "mean_states_per_eV_per_atom_in_ranges_from_the_fermi_level": {"−1.5 to 0 eV": 0.4, "−0.3 to 0 eV": 0.16, "0 to 0.3 eV": 0.12, "0 to 1.5 eV": 0.94}, "shares_at_the_fermi_level_percent": {"Ti 3d": 49, "Rh 4d": 21, "Co 3d": 12, "Si 3p": 8, "the rest": 9}, "states_at_the_fermi_level_per_eV_per_atom_of_its_element": {"Ti 3d": 0.23, "Co 3d": 0.055, "Rh 4d": 0.096, "Si 3p": 0.038}}, "structure": {"cell": {"a": 5.906}, "sites": [["Ti", "4a", 0, 0, 0], ["Co", "4c", 0.25, 0.25, 0.25], ["Rh", "4d", 0.75, 0.75, 0.75], ["Si", "4b", 0.5, 0.5, 0.5]], "relaxed_in": "r²SCAN", "starting_structure": "a calculated one from the Open Quantum Materials Database"}, "ground_state": {"method": "r²SCAN", "program": "our DFT code", "energy_above_hull_meV_per_atom": 40, "magnetic_order": "ferromagnetic"}, "notes_on_the_results": {"notes": ["Within 1.5 eV of the Fermi level the density of states, per eV and atom and averaged over about 0.1 eV, is highest (1.64) at +1.45 eV. Within 1.5 eV of the Fermi level it is lowest (0.10) at +0.05 eV."]}, "run_times": {"this_property": ["Our DFT code, r²SCAN single point with density of states (4 atoms, 10×10×10 k-mesh, 19×19×19 k-mesh for the density of states, spin-polarised): 46 s on 4 vCPUs (AMD EPYC)."]}}